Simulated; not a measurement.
{"formula": "Ni5Si2", "space_group": "Cccm", "property": "relaxed structure and formation energy", "method": {"name": "r²SCAN", "program": "dft", "known_error": "On alloys and other crystals with few anions or none in our tests, it missed measured formation enthalpies by 0.05 eV per atom and volumes by 1.5% on average. Its competing phases and elements may have used any of our builds. Put on one zero, their energies agreed within 0.13 meV per atom in nine of ten, but about one magnetic run in fifty ended in another state."}, "notes": ["A learned potential took the relaxation's first steps, and DFT finished it. No distortion of lower symmetry was looked for, except any that an order of spins or orbitals brings, so the crystal may be unstable against one.", "The hull is built from a list of measured and predicted phases of these elements, in the same method. Most of those were relaxed by a learned potential and then loosely by DFT, which in a few left the potential's cell as it was.", "In our tests the cohesive energies of 22 transition metals missed by 0.4 eV per atom on average, and a compound carries its elements' errors in proportion.", "The states at the Fermi level are averaged over about 0.1 eV.", "A label such as Ni1 counts that element's sites, in the structure's order.", "The formation energy is relative to ferromagnetic fcc Ni and diamond Si."], "structure": {"cell": {"a": 5.655, "b": 11.014, "c": 4.868}, "sites": [["Ni", "4a", 0, 0, 0.25], ["Ni", "8h", 0, 0.2291, 0.25], ["Ni", "8l", 0.1609, 0.4068, 0], ["Si", "8l", 0.2336, 0.617, 0]], "relaxed_in": "r²SCAN", "before_relaxation": {"source": "a calculated one from the Alexandria database", "space_group": "Cccm", "cell": {"a": 5.724, "b": 11.141, "c": 4.913}, "sites": [["Ni", "4a", 0, 0, 0.25], ["Ni", "8h", 0, 0.2287, 0.25], ["Ni", "8l", 0.1596, 0.4073, 0], ["Si", "8l", 0.2337, 0.617, 0]]}}, "values": {"formation_energy_eV_per_atom": -0.431, "energy_above_hull_meV_per_atom": 45, "cohesive_energy_eV_per_atom": 5.09, "band_gap_eV": 0.0, "states_at_fermi_level_per_eV_per_atom": 0.49, "unenhanced_sommerfeld_coefficient_mJ_per_K2_per_mol_of_atoms": 1.16, "density_g_per_cm3": 7.66, "volume_Å3_per_atom": 10.83, "magnetic_order": "none", "dimensions_of_bonding": 3, "is_polar": false, "nearest_neighbours_Å": {"Ni–Si": 2.25}, "neighbours": {"Ni1": "4 Si at 2.33 Å and 8 Ni (2 at 2.43, 4 at 2.49 and 2 at 2.52 Å) [cuboctahedron]", "Ni2": "4 Si (2 at 2.30 and 2 at 2.47 Å) and 9 Ni at 2.43 to 2.86 Å", "Ni3": "4 Si (1 at 2.25, 1 at 2.35 and 2 at 2.48 Å) and 7 Ni at 2.48 to 2.74 Å", "Si": "10 Ni at 2.25 to 2.48 Å"}, "shortest_distances_of_other_pairs_Å": {"Si–Si": 2.94}, "lowest_mixture_of_other_formulas": [{"formula": "Ni3Si", "space_group": "Pm-3m", "share_of_atoms": 0.571, "formation_energy_eV_per_atom": -0.437, "structure_is_from": "the Materials Project"}, {"formula": "Ni2Si", "space_group": "Pnma", "share_of_atoms": 0.429, "formation_energy_eV_per_atom": -0.529, "structure_is_from": "the Materials Project"}], "energy_above_that_mixture_meV_per_atom": 45}, "measured": ["Measured on Ni5Si2 (hexagonal, P321): density 7.58 g/cm³.", "Measured on Ni5Si2 (P321): formation enthalpy -302 kJ/mol (298 K)."], "notes_on_the_results": {"notes": ["Another structure of this formula, one built by analogy with a form of Ni₅Ge₂, in space group P6_3cm, lies 40 meV per atom below the crystal. That structure has a formation energy of −0.472 eV per atom and 10.7 Å³ per atom, and is listed with 42 atoms in its primitive cell. On its own mesh of k-points, that structure's gap is zero in r²SCAN.", "No lower state came from starting with parallel spins."]}, "run_times": {"relaxation_and_ground_state": ["The learned potential PET-OMat, first guess at the structure, which DFT may not use (14 atoms): 7 s on 4 vCPUs (Intel Xeon).", "r²SCAN single point, 5 runs (14 atoms): from 9 s (240 k-points, light settings) to 2.6 min (640 k-points) on 4 vCPUs, summing to 3.8 min.", "r²SCAN relaxation (14 atoms, 256 k-points, 6 steps): 11 s on 16 vCPUs (Intel Xeon).", "r²SCAN single point with band energies (14 atoms, 288 k-points, bands at 246 k-points): 75 s on 4 vCPUs (Intel Xeon Platinum 8175M).", "Together these used 24 vCPU-minutes."]}}